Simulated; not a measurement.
{"formula": "Ag2Zn5", "space_group": "R-3m", "property": "relaxed structure and formation energy", "method": {"name": "r²SCAN", "program": "dft", "known_error": "On alloys and other crystals with few anions or none in our tests, it missed measured formation enthalpies by 0.05 eV per atom and volumes by 1.5% on average. Its competing phases and elements may have used any of our builds. Put on one zero, their energies agreed within 0.13 meV per atom in nine of ten, but about one magnetic run in fifty ended in another state."}, "notes": ["A learned potential took the relaxation's first steps, and DFT finished it. No distortion of lower symmetry was looked for, except any that an order of spins or orbitals brings, so the crystal may be unstable against one.", "The hull is built from a list of measured and predicted phases of these elements, in the same method. Most of those were relaxed by a learned potential and then loosely by DFT, which in a few left the potential's cell as it was.", "In our tests the cohesive energies of 22 transition metals missed by 0.4 eV per atom on average, and a compound carries its elements' errors in proportion.", "The states at the Fermi level are averaged over about 0.1 eV.", "A label such as Zn1 counts that element's sites, in the structure's order.", "The formation energy is relative to fcc Ag and hcp Zn."], "structure": {"cell": {"a": 4.381, "c": 18.997}, "sites": [["Ag", "6c", 0, 0, 0.1368], ["Zn", "3a", 0, 0, 0], ["Zn", "6c", 0, 0, 0.2828], ["Zn", "6c", 0, 0, 0.4259]], "relaxed_in": "r²SCAN", "before_relaxation": {"source": "a calculated one from the Alexandria database", "space_group": "R-3m", "cell": {"a": 4.527, "c": 18.819}, "sites": [["Ag", "6c", 0, 0, 0.1391], ["Zn", "3a", 0, 0, 0], ["Zn", "6c", 0, 0, 0.2856], ["Zn", "6c", 0, 0, 0.4267]]}}, "values": {"formation_energy_eV_per_atom": 0.027, "energy_above_hull_meV_per_atom": 70, "cohesive_energy_eV_per_atom": 1.84, "band_gap_eV": 0.0, "states_at_fermi_level_per_eV_per_atom": 0.2, "unenhanced_sommerfeld_coefficient_mJ_per_K2_per_mol_of_atoms": 0.47, "density_g_per_cm3": 8.56, "volume_Å3_per_atom": 15.04, "magnetic_order": "none", "dimensions_of_bonding": 3, "is_polar": false, "nearest_neighbours_Å": {"Ag–Zn": 2.6, "Zn–Zn": 2.65}, "neighbours": {"Ag": "8 Zn at 2.60 to 3.01 Å and 3 Ag at 2.77 Å", "Zn1": "2 Ag at 2.60 Å and 12 Zn (6 at 2.71 and 6 at 3.08 Å)", "Zn2": "7 Zn (3 at 2.65, 3 at 2.71 and 1 at 2.72 Å) and 4 Ag (1 at 2.77 and 3 at 3.01 Å)", "Zn3": "8 Zn at 2.65 to 3.08 Å and 3 Ag at 2.67 Å"}, "lowest_mixture_of_other_formulas": [{"formula": "AgZn2", "space_group": "Fd-3m", "share_of_atoms": 0.714, "formation_energy_eV_per_atom": -0.048, "structure_is_by_analogy": true}, {"formula": "AgZn5", "space_group": "P-62m", "share_of_atoms": 0.286, "formation_energy_eV_per_atom": -0.032, "structure_is_from": "OQMD"}], "energy_above_that_mixture_meV_per_atom": 70}, "notes_on_the_results": {"notes": ["Another structure of this formula, one from Alexandria in space group C2/m, lies 35 meV per atom below the crystal. That structure has a formation energy of −0.008 eV per atom and 14.9 Å³ per atom, and is listed with 7 atoms in its primitive cell. On its own mesh of k-points, that structure's gap is zero in r²SCAN.", "No lower state came from starting with parallel spins."]}, "run_times": {"relaxation_and_ground_state": ["The learned potential PET-MAD, first guess at the structure, which DFT may not use (7 atoms): 11 s on 4 vCPUs (AMD EPYC).", "r²SCAN single point, 5 runs (7 atoms): from 8 s (320 k-points, light settings) to 17 s (864 k-points) on 4 vCPUs (Intel Xeon), summing to 58 s.", "r²SCAN relaxation (7 atoms, 392 k-points, 5 steps): 19 s on 4 vCPUs (Intel Xeon).", "r²SCAN relaxation (7 atoms, 864 k-points, 4 steps): 10 s on 16 vCPUs (Intel Xeon).", "r²SCAN single point with band energies (7 atoms, 500 k-points, bands at 213 k-points): 18 s on 4 vCPUs (Intel Xeon).", "Together these used 9.7 vCPU-minutes."]}}